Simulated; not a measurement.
{"formula": "Sc4SnO", "space_group": "C2/c", "property": "relaxed structure and formation energy", "method": {"name": "r²SCAN", "program": "dft", "known_error": "On alloys and other crystals with few anions or none in our tests, it missed measured formation enthalpies by 0.05 eV per atom and volumes by 1.5% on average. Its competing phases and elements may have used one too. Put on one zero, their energies agreed within 0.13 meV per atom in nine of ten, but about one magnetic run in fifty ended in another state."}, "notes": ["The values with spin–orbit coupling rest on a further run, with no atom moved. All the others leave it out.", "The hull is built from a list of measured and predicted phases of these elements, in the same method. Most of those were relaxed by a learned potential and then loosely by DFT, which in a few left the potential's cell as it was.", "In our tests the cohesive energies of 22 transition metals missed by 0.4 eV per atom on average, and a compound carries its elements' errors in proportion.", "The states at the Fermi level are averaged over about 0.1 eV.", "A label such as Sc1 counts that element's sites, in the structure's order.", "Our list of phases has no other structure of this formula, so none was compared."], "structure": {"cell": {"a": 14.094, "b": 5.305, "c": 6.479, "beta": 106.29}, "sites": [["Sc", "8f", 0.1058, 0.0536, 0.9286], ["Sc", "8f", 0.1986, 0.4549, 0.688], ["Sn", "4e", 0, 0.4292, 0.25], ["O", "4c", 0.25, 0.25, 0]], "relaxed_in": "r²SCAN", "before_relaxation": {"source": "a calculated one from the Alexandria database", "space_group": "C2/c", "cell": {"a": 14.095, "b": 5.351, "c": 6.482, "beta": 106.28}, "sites": [["Sc", "8f", 0.1045, 0.0555, 0.9314], ["Sc", "8f", 0.1986, 0.4508, 0.6845], ["Sn", "4e", 0, 0.4295, 0.25], ["O", "4c", 0.25, 0.25, 0]]}}, "values": {"formation_energy_eV_per_atom": -1.3, "energy_above_hull_meV_per_atom": 111, "cohesive_energy_eV_per_atom": 5.0, "band_gap_eV": 0.0, "states_at_fermi_level_per_eV_per_atom": 0.38, "unenhanced_sommerfeld_coefficient_mJ_per_K2_per_mol_of_atoms": 0.9, "density_g_per_cm3": 4.49, "volume_Å3_per_atom": 19.38, "magnetic_order": "none", "formation_energy_with_spin_orbit_eV_per_atom": -1.3, "band_gap_with_spin_orbit_eV": 0.0, "states_at_fermi_level_with_spin_orbit_per_eV_per_atom": 0.38, "dimensions_of_bonding": 3, "is_polar": false, "nearest_neighbours_Å": {"Sc–O": 2.21, "Sc–Sn": 3.0}, "neighbours": {"Sc1": "1 O at 2.21 Å, 3 Sn (1 at 3.03, 1 at 3.18 and 1 at 3.50 Å) and 9 Sc at 3.10 to 3.41 Å", "Sc2": "2 O at 2.23 Å (140° apart), 2 Sn at 3.00 and 3.38 Å and 9 Sc at 3.02 to 3.27 Å", "Sn": "10 Sc at 3.00 to 3.50 Å and 2 Sn at 3.33 Å", "O": "6 Sc (2 at 2.21 and 4 at 2.23 Å) [OSc₆ octahedron, angles 85 to 95°]"}, "lowest_mixture_of_other_formulas": [{"formula": "Sc3Sn", "space_group": "P6_3/mmc", "share_of_atoms": 0.667, "formation_energy_eV_per_atom": -0.509, "structure_is_from": "the Materials Project"}, {"formula": "Sc2O3", "space_group": "Ia-3", "share_of_atoms": 0.278, "formation_energy_eV_per_atom": -3.857, "structure_is_from": "the Materials Project"}, {"formula": "Sc", "share_of_atoms": 0.056}], "energy_above_that_mixture_meV_per_atom": 111}, "notes_on_the_results": {"notes": ["DFT reaches this structure both by itself and after a learned potential has taken the relaxation's first steps. No distortion of lower symmetry was looked for, except any that an order of spins or orbitals brings, so the crystal may be unstable against one.", "The formation energy is relative to hcp Sc (ferromagnetic in r²SCAN, unlike the real metal; the moments lower it by about 40 meV per atom), grey Sn and O₂ molecules.", "No lower state came from starting with parallel or opposed spins. The first, coarse run had moments, which died in the relaxation."]}, "run_times": {"relaxation_and_ground_state": ["The learned potential PET-MAD, first guess at the structure, which DFT may not use (12 atoms): 14 s on 4 vCPUs (Intel Xeon).", "r²SCAN single point, 4 runs (12 atoms): from 15 s (162 k-points, light settings) to 32 s (48 k-points, spin-polarised) on 4 vCPUs (AMD EPYC), summing to 91 s.", "r²SCAN single point, 10 runs: from 9 s (12 atoms, 240 k-points, light settings) to 63 s (24 atoms, 120 k-points, spin-polarised, light settings) on 16 vCPUs, summing to 4.2 min.", "r²SCAN relaxation, 3 runs (12 atoms): from 11 s (60 k-points, 4 steps) to 74 s (200 k-points, spin-polarised, 10 steps) on 16 vCPUs (AMD EPYC), summing to 2.5 min.", "r²SCAN single point with band energies (12 atoms, 200 k-points, bands at 266 k-points): 18 s on 16 vCPUs (AMD EPYC).", "r²SCAN single point with density of states (12 atoms, 100 k-points, 800-point k-mesh for the density of states): 11 s on 16 vCPUs (AMD EPYC).", "r²SCAN+SOC single point with density of states (12 atoms, 100 k-points, 800-point k-mesh for the density of states): 52 s on 16 vCPUs (AMD EPYC).", "Together these used 2.3 vCPU-hours."]}}